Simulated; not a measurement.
{"formula": "Mg2SnTa2O8", "space_group": "C2/c", "property": "lattice thermal conductivity", "of": {"temperature_K": 300}, "method": {"name": "harmonic phonons by finite displacements in r²SCAN", "program": "Our DFT code for the forces and phonopy 4.13 for the interpolation, with our own scripts for the force constants and sums", "known_error": "In our tests of r²SCAN, 11 of 136 crystals with a measured structure had an imaginary mode, and in 7 crystals whose lowest mode was at 20i to 73i cm⁻¹, VASP's lay within 9 cm⁻¹ of it."}, "notes": ["Wavevectors q are in the reciprocal axes of the conventional cell.", "The values leave out spin–orbit coupling.", "The remaining notes are on the crystal's structure and ground state.", "In a wide-gap oxide of Ti, V, Nb, Ta, Mo or W, the gap in r²SCAN is typically 0 to 15% below the measured edge of absorption, by our tests."], "values": {"conductivity_W_per_m_K": null}, "structure": {"cell": {"a": 20.743, "b": 5.974, "c": 5.256, "beta": 91.94}, "sites": [["Mg", "8f", 0.2303, 0.1411, 0.2442], ["Sn", "4e", 0, 0.1899, 0.25], ["Ta", "8f", 0.1273, 0.3301, 0.7302], ["O", "8f", 0.0694, 0.1166, 0.6172], ["O", "8f", 0.0852, 0.4151, 0.0371], ["O", "8f", 0.1916, 0.3894, 0.4487], ["O", "8f", 0.1964, 0.1459, 0.8789]], "relaxed_in": "r²SCAN", "starting_structure": "a calculated one from the Materials Project"}, "ground_state": {"method": "r²SCAN", "program": "our DFT code", "energy_above_hull_meV_per_atom": 100, "magnetic_order": "none"}, "notes_on_the_results": {"notes": ["No conductivity was calculated, since the Boltzmann equation needs every phonon to be real.", "There are imaginary modes at 4 of the 6 wavevectors that were calculated. The lowest calculated mode is 61i cm⁻¹ at the zone-boundary point q = (1, 0, 0). It has 84% of its kinetic energy on Sn, and moves the atoms mostly along a. Sn moves furthest. So the crystal would distort at 0 K, unless zero-point motion prevents it. Heat can make such a structure stable, which harmonic phonons can't show."]}, "run_times": {"this_property": ["Our DFT code, r²SCAN single point, 182 runs: from 7 s (26 atoms, 72 k-points) to 92 s (52 atoms, 36 k-points) on 16 vCPUs, summing to 84 min.", "Our DFT code, r²SCAN DFPT permittivity and Born charges with their ground state (26 atoms, 36 k-points, further k-points of its own for the field's response): 15 s on 16 vCPUs (AMD EPYC).", "phonopy, phonon spectrum and thermal properties from given force constants (26 atoms): 35 s on 4 vCPUs (Intel Xeon).", "phonopy, phonon density of states from given force constants (26 atoms): 12 s on 4 vCPUs (Intel Xeon).", "Together these used 22 vCPU-hours."]}}